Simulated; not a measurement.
{"formula": "YMnCl6", "space_group": "C2", "property": "orbital make-up of the electronic states", "method": {"name": "r²SCAN+U+rVV10 (U = 1.7 eV on Mn), with Löwdin's projections of the states", "program": "our DFT code", "known_error": "In our tests on eleven compounds of Cr to Ni, VASP's U, which acts on other orbitals than our DFT code's, gave the d states 1 to 9 points more of the valence edge, in one made the lowest empty state another band's, and moved the d states' centre up by up to 0.4 eV and the anion's p down by up to 0.6 in the five where those were compared, while another choice of orbitals often changes a share by 10 to 60% of itself."}, "notes": ["Our DFT code projects the states on free atoms' orbitals, made orthogonal by Löwdin's method, and our own script averages over energy, so counts and shares are approximate.", "A shell's centre is the mean energy of the middle 80% of its filled states, over all its element's atoms, and its marks are the means around their 10% and 90% points. Its count includes its share of the bonds, so a formally empty shell has one too.", "Energies are from the valence-band top, and states are counted down to −12 eV, or −17 for Y 4d and Cl 3p. A shell may have gaps between its marks, so its centre is a mean and needn't be a level. Weight in a distant band can pull a mark far out, and the centre too.", "The U lowers the filled states of the shell that it acts on and raises the empty ones, so these figures depend on its size.", "The shares of the highest filled and the lowest empty state are means over any states that are degenerate with them. Those within 0.3 eV can differ, since a flatter band nearby can outweigh that state.", "The rest of the states lies in shells that aren't named, such as most elements' outer s, or in no orbital, as between the atoms. Most metals' empty p shells aren't projected on, so their neighbours' counts and shares take in part of that weight.", "The d shell of Y is wide enough to take in part of the neighbours' states, so its weight in the filled states can be too high.", "The remaining notes are on the crystal's structure and ground state.", "In our tests on five chlorides and bromides, the gap in r²SCAN with a U was up to 1.5 eV too narrow.", "r²SCAN+U+rVV10 can choose the wrong magnetic order, or give one to a crystal that really has none."], "caution": "The crystal's structure or ground state is in some doubt; see the notes after the results.", "values": {"filled_shells": {"Y 4d": {"electrons_per_atom": 1.6, "centre_eV": null, "lower_mark_eV": null, "upper_mark_eV": -1.5}, "Mn 3d": {"electrons_per_atom": 5.1, "centre_eV": -3.98, "lower_mark_eV": -4.8, "upper_mark_eV": -1.7}, "Cl 3p": {"electrons_per_atom": 5.4, "centre_eV": -2.26, "lower_mark_eV": -3.9, "upper_mark_eV": -1.1}}, "shares_within_0.3_eV_of_the_valence_band_top_percent": {"Cl 3p": 74, "Mn 3d": 24, "Y 4d": 1, "the rest": 1}, "shares_within_0.3_eV_of_the_conduction_band_bottom_percent": {"Cl 3p": 59, "Mn 3d": 38, "Y 4d": 1, "the rest": 2}, "shares_of_the_highest_filled_state_percent": {"Cl 3p": 75, "Mn 3d": 23, "the rest": 1}, "shares_of_the_lowest_empty_state_percent": {"Cl 3p": 55, "Mn 3d": 40, "Y 4d": 1, "the rest": 3}, "other_spins_edge_below_the_valence_band_top_eV": 0.89, "other_spins_edge_above_the_conduction_band_bottom_eV": 2.71, "top_and_bottom_have_opposite_spins": false}, "structure": {"cell": {"a": 6.322, "b": 11.404, "c": 6.097, "beta": 108.21}, "sites": [["Y", "2a", 0, 0, 0], ["Mn", "2a", 0, 0.3239, 0], ["Cl", "4c", 0.2275, 0.326, 0.7728], ["Cl", "4c", 0.2283, 0.169, 0.2505], ["Cl", "4c", 0.2362, 0.4729, 0.2521]], "relaxed_in": "r²SCAN+U+rVV10 (U = 1.7 eV on Mn)", "starting_structure": "a calculated one from the Open Quantum Materials Database"}, "ground_state": {"method": "r²SCAN+U+rVV10", "program": "our DFT code", "energy_above_hull_meV_per_atom": 41, "magnetic_order": "ferromagnetic", "kind_of_order_is_decided_in_this_method": false}, "notes_on_the_results": {"notes": ["Part of Y 4d lies far down, among the s bands, which pull its lower mark down to −14.5 eV, and can pull its centre too, which comes out at −4.38 eV, so neither is given as a value.", "The remaining notes are on the crystal's structure and ground state.", "The magnetic order is undecided, since the lowest states are too close to rank with confidence.", "The gap depends on the order: in r²SCAN+U+rVV10 and on the same k-points, another state, with opposed spins and no net moment, has a gap that is 0.13 eV wider.", "The electrons with a U may settle in several states, and this is the lowest that a search found in this cell."]}, "run_times": {"this_property": ["Our DFT code, r²SCAN+U+rVV10 single point with density of states (8 atoms, 180 k-points, 1,210-point k-mesh for the density of states, spin-polarised): 1.9 min on 16 vCPUs (Intel Xeon)."]}}